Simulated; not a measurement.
{"formula": "La5RuZn2", "space_group": "Pbam", "property": "relaxed structure and formation energy", "method": {"name": "r²SCAN", "program": "dft", "known_error": "On alloys and other crystals with few anions or none in our tests, it missed measured formation enthalpies by 0.05 eV per atom and volumes by 1.5% on average. Its competing phases and elements may have used any of our builds. Put on one zero, their energies agreed within 0.13 meV per atom in nine of ten, but about one magnetic run in fifty ended in another state."}, "notes": ["The hull is built from a list of measured and predicted phases of these elements, in the same method. Most of those were relaxed by a learned potential and then loosely by DFT, which in a few left the potential's cell as it was.", "In our tests the cohesive energies of 22 transition metals missed by 0.4 eV per atom on average, and a compound carries its elements' errors in proportion.", "The states at the Fermi level are averaged over about 0.1 eV.", "A label such as La1 counts that element's sites, in the structure's order.", "The formation energy is relative to double hcp La, hcp Ru and hcp Zn.", "Our list of phases has no other structure of this formula, so none was compared."], "values": {"formation_energy_eV_per_atom": -0.28, "energy_above_hull_meV_per_atom": 23, "cohesive_energy_eV_per_atom": 3.89, "band_gap_eV": 0.0, "states_at_fermi_level_per_eV_per_atom": 1.01, "unenhanced_sommerfeld_coefficient_mJ_per_K2_per_mol_of_atoms": 2.38, "density_g_per_cm3": 6.57, "volume_Å3_per_atom": 29.27, "magnetic_order": "none", "dimensions_of_bonding": 3, "is_polar": false, "nearest_neighbours_Å": {"La–Ru": 2.63, "La–Zn": 3.11}, "neighbours": {"La1": "4 Zn at 3.11 Å and 8 La (2 at 3.70 and 6 at 3.72 Å)", "La2": "1 Ru at 2.63 Å, 4 Zn (2 at 3.43 and 2 at 3.45 Å) and 6 La at 3.70 to 3.86 Å", "La3": "2 Ru at 3.02 Å, 3 Zn (1 at 3.18, 1 at 3.25 and 1 at 3.51 Å) and 7 La at 3.52 to 3.86 Å", "Ru": "6 La (2 at 2.63 and 4 at 3.02 Å, the nearest two 180° apart) [octahedron, uneven bonds, angles 71 to 109°]", "Zn": "9 La at 3.11 to 3.51 Å"}, "shortest_distances_of_other_pairs_Å": {"Zn–Zn": 3.81}, "lowest_mixture_of_other_formulas": [{"formula": "La4Ru", "space_group": "I4_1/amd", "share_of_atoms": 0.625, "formation_energy_eV_per_atom": -0.244, "structure_is_from": "Alexandria"}, {"formula": "LaZn2", "space_group": "Imma", "share_of_atoms": 0.375, "formation_energy_eV_per_atom": -0.4, "structure_is_from": "the Materials Project"}], "energy_above_that_mixture_meV_per_atom": 23}, "structure": {"cell": {"a": 8.138, "b": 11.726, "c": 4.907}, "sites": [["La", "2a", 0, 0, 0], ["La", "4g", 0.1481, 0.3002, 0], ["La", "4h", 0.1786, 0.5849, 0.5], ["Ru", "2c", 0, 0.5, 0], ["Zn", "4h", 0.0647, 0.844, 0.5]], "relaxed_in": "r²SCAN", "before_relaxation": {"source": "a calculated one from the Alexandria database", "space_group": "Pbam", "cell": {"a": 8.146, "b": 11.842, "c": 4.869}, "sites": [["La", "2a", 0, 0, 0], ["La", "4g", 0.1463, 0.2971, 0], ["La", "4h", 0.1836, 0.5773, 0.5], ["Ru", "2c", 0, 0.5, 0], ["Zn", "4h", 0.0697, 0.8387, 0.5]]}}, "notes_on_the_results": {"notes": ["DFT reaches this structure both by itself and after a learned potential has taken the relaxation's first steps. No distortion of lower symmetry was looked for, except any that an order of spins or orbitals brings, so the crystal may be unstable against one.", "No lower state came from starting with parallel or opposed spins."]}, "run_times": {"relaxation_and_ground_state": ["The learned potential PET-MAD, first guess at the structure, which DFT may not use (16 atoms): 11 s on 4 vCPUs (AMD EPYC).", "r²SCAN single point, 3 runs (16 atoms): from 20 s (105 k-points, light settings) to 64 s (24 k-points, spin-polarised) on 4 vCPUs (AMD EPYC), summing to 2.4 min.", "r²SCAN single point, 11 runs (16 atoms): from 17 s to 49 s (both of those: 105 k-points, spin-polarised, light settings) on 16 vCPUs (AMD EPYC), summing to 4.8 min.", "r²SCAN relaxation, 4 runs (16 atoms): from 15 s (96 k-points, 2 steps) to 91 s (96 k-points, spin-polarised, 8 steps) on 16 vCPUs (AMD EPYC), summing to 3.5 min.", "r²SCAN single point with band energies (16 atoms, 96 k-points, bands at 108 k-points): 24 s on 16 vCPUs (AMD EPYC).", "Together these used 2.5 vCPU-hours."]}}